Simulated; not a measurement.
{"property": "how strain changes a hop's barrier", "host": "zinc-blende GaAs", "formula": "GaAs", "defect": "an interstitial P", "symbol": "P_i", "method": "Plane-wave PAW DFT, in a supercell of 256 sites with one k-point away from Γ, Gaussian smearing of 0.01 eV and no symmetry, at 0 K and without vibrations, dispersion or spin–orbit coupling. The starts are the lowest form and the highest saddle of the lowest path for long-range travel that a search with elastic bands had found in r²SCAN, without strain and with an older build. r²SCAN relaxed the atoms to 0.005 eV/Å without strain, and to 0.01 at each strain of the series. The saddle, to twice those forces, came from a minimum-mode search that tested its curvature and order once but not its ends, and was mostly followed by relaxations across that mode and our own Newton steps along it. HSE06 and PBEsol each moved the atoms again, without strain. Each method has its own lattice and elastic constants, and its cutoff's middle is 450 eV in r²SCAN, 390 eV in HSE06 and 390 eV in PBEsol. Each relaxed cell was searched for lower electronic states. A strained one starts from the unstrained structure and magnetic order, so another form may come lower under strain. Dipoles come from the stress less the perfect supercell's, averaged over the defect's own symmetry. Charged formation energies have Kumagai and Oba's correction, with r²SCAN's static permittivity and its slope in the strain. Their dipoles take the band edge's own slope, in place of the program's estimated offset. A barrier is a plain difference of energies.", "known_error": "This kind missed its check against measurements. The main methods missed five measured migration volumes, all small, by 93% of their mean size on average. Only one was in a host with a gap, germanium, where r²SCAN has the right sign but over twice the size. No saddle's anisotropy was checked. A migration volume can depend on the supercell's size, mostly in oxides and Ge. In r²SCAN a larger supercell changed 13 of 77 migration volumes by over 10% and 0.5 Å³, with a median of 19% among those. Ten of them were among the 32 in oxides, and two among the five in Ge.", "definitions": "Strain and stress are positive in tension. The conventional cell's a lies along x and its b in the plane of x and y, and tensors are listed as xx, yy, zz, yz, xz and xy. The elastic dipole is minus the formation energy's slope in the strain, with the atoms' chemical potentials fixed. The relaxation volume is that energy's slope in the pressure, where 1 Å³ is 6.24 meV/GPa. It's the crystal's change of volume at a fixed number of sites. An atom's listed neighbours are only its nearest, and may leave out bonds that are over about a tenth longer. A charged defect's values depend on where its electrons go, and have the Fermi level tied to the valence band's top unless they name the conduction band. Where a strain splits either edge, dipoles and slopes take its mean. The barrier is the saddle's energy over the lowest form's, which needn't lie beside it, and leaves out the defect's formation. The migration dipole is the saddle's less the mean over the lowest form's orientations, and a positive migration volume means that pressure raises the barrier. Under biaxial strain the crystal is a film on the named plane with a free face, and under uniaxial stress a bar along the named direction with free sides, both by linear elasticity. Slopes are for the printed orientation under each equivalent plane or direction. The series takes at each sign the one that lowers the energy most, as if the defect could turn, and does so for the form and the saddle separately, so it gives the easiest copy of this hop, which needn't be enough for long-range travel. The barrier's slopes hold only while a strain splits the lowest form's orientations by less than kT.", "notes": ["This charge needn't be the stable one at a given Fermi level.", "At a biaxial strain of +2% in r²SCAN, the saddle may have changed its form, as an atom moved 0.34 Å."], "host_crystal": {"space_group": "F-43m", "a_b_c_Å": {"r²SCAN": [5.668, 5.668, 5.668], "HSE06": [5.684, 5.684, 5.684], "PBEsol": [5.659, 5.659, 5.659]}, "volume_per_atom_Å3": {"r²SCAN": 22.76, "HSE06": 22.95, "PBEsol": 22.66}, "bulk_modulus_GPa": {"r²SCAN": 72, "HSE06": 72, "PBEsol": 69}, "elastic_constants_in_r²SCAN_GPa": {"C11": 117, "C12": 50, "C44": 60}, "band_gap_eV": {"r²SCAN": 0.96, "HSE06": 1.28, "PBEsol": 0.43}, "gap_under_pressure_meV_per_GPa": {"r²SCAN": 110.7, "HSE06": 117.0, "PBEsol": 107.0}}, "lowest_form": {"charge": -1, "net_spin_μB": 0, "structure_in_r²SCAN": {"point_group_within_0.04_Å": "1", "in_words": "One P lies between the sites, with 1 As at 2.25 Å and 2 Ga at 2.26 to 2.30 Å. One As lies between the sites, with 1 P at 2.25 Å and 2 Ga at 2.35 to 2.38 Å. A site of As, which in the perfect crystal has 4 neighbours at a mean 2.45 Å, is empty, with 4 Ga at 2.65 to 2.72 Å from its middle. The host's other largest moves are Ga by 0.35 Å and Ga by 0.35 Å.", "nearest_atoms_Å": ["As 0.97 -0.55 0.16", "P -0.99 0.54 0.16", "Ga -1.62 1.45 -1.82", "Ga -1.75 -1.40 1.12", "Ga 1.66 -1.48 -1.88", "Ga 1.78 1.46 1.16"]}, "Bader_charges_and_volumes_in_r²SCAN": "P -0.71 e and 24.0 Å³; As -0.49 e and 25.1 Å³; the perfect host's As -0.77 e and 28.9 Å³; the perfect host's Ga +0.77 e and 16.6 Å³", "elastic_dipole_eV": {"r²SCAN": [16.7, 7.2, 10.0, 0.5, -0.3, -0.5], "HSE06": [16.1, 6.6, 9.5, 0.5, -0.3, -0.3], "PBEsol": [13.9, 5.9, 9.0, 0.5, -0.4, -0.1]}, "relaxation_volume_Å3": {"r²SCAN": 25.0, "HSE06": 23.9, "PBEsol": 22.2}, "relaxation_volume_with_the_Fermi_level_at_the_conduction_band_Å3": {"r²SCAN": 7.3, "HSE06": 5.2, "PBEsol": 5.0}}, "saddle": {"charge": -1, "net_spin_μB": 0, "structure_in_r²SCAN": {"point_group_within_0.04_Å": "m", "in_words": "One P lies between the sites, with 1 Ga at 2.16 Å and 2 As at 2.47 Å. The host's other largest moves are As by 0.49 Å, As by 0.49 Å and Ga by 0.47 Å.", "nearest_atoms_Å": ["P 0.00 0.00 0.00", "Ga -0.17 -0.17 -2.14", "As 1.55 -1.92 -0.06", "As -1.92 1.55 -0.06"]}, "Bader_charges_and_volumes_in_r²SCAN": "P -0.58 e and 22.7 Å³", "elastic_dipole_eV": {"r²SCAN": [10.3, 10.3, 14.9, 0.2, 0.2, -6.2], "HSE06": [9.8, 9.8, 14.5, 0.2, 0.2, -6.1], "PBEsol": [9.8, 9.8, 13.4, 0.1, 0.1, -4.9]}, "relaxation_volume_Å3": {"r²SCAN": 26.2, "HSE06": 25.3, "PBEsol": 25.5}, "relaxation_volume_with_the_Fermi_level_at_the_conduction_band_Å3": {"r²SCAN": 8.5, "HSE06": 6.5, "PBEsol": 8.3}}, "hop": {"largest_moves_between_its_ends": "P by (1.3, -1.3, 0.0) Å, As by (0.4, -0.9, 0.5) Å and As by (0.9, -0.4, -0.5) Å", "barrier_eV": {"r²SCAN": 0.87, "HSE06": 0.9, "PBEsol": 0.77}, "migration_dipole_eV": {"r²SCAN": [-1.0, -1.0, 3.6, 0.2, 0.2, -6.2], "HSE06": [-0.9, -0.9, 3.7, 0.2, 0.2, -6.1], "PBEsol": [0.2, 0.2, 3.8, 0.1, 0.1, -4.9]}, "migration_volume_Å3": {"r²SCAN": 1.2, "HSE06": 1.4, "PBEsol": 3.3}, "slopes_of_the_barrier": {"meV_per_%_of_biaxial_strain": {"(0 0 1)": {"r²SCAN": 50, "HSE06": 50, "PBEsol": 30}, "(0 1 0), (1 0 0)": {"r²SCAN": -34, "HSE06": -36, "PBEsol": -39}}, "meV_per_%_of_strain_under_uniaxial_stress": {"[1 1 0]": {"r²SCAN": 88, "HSE06": 87, "PBEsol": 65}, "[1 -1 0]": {"r²SCAN": -39, "HSE06": -38, "PBEsol": -36}, "[1 0 -1], [0 1 -1]": {"r²SCAN": -15, "HSE06": -16, "PBEsol": -17}, "[0 1 1], [1 0 1]": {"r²SCAN": -18, "HSE06": -19, "PBEsol": -20}}}, "classical_rates_with_an_assumed_prefactor_of_1e13_per_s": {"at_400_°C": {"log10_of_hops_per_s": {"r²SCAN": 6.5, "HSE06": 6.2, "PBEsol": 7.2}, "factor_at_1_GPa_of_pressure": {"r²SCAN": 0.88, "HSE06": 0.86, "PBEsol": 0.7}, "range_of_the_methods_in_decades": 1.0}}}, "agreement_of_the_methods": "Each of the defect's volumes and slopes has 3 methods. Of the 11 that aren't close to zero, they agree on every sign, and their range is a median 13% of the largest size.", "series_in_r²SCAN": {"hydrostatic_pressure": {"volume_change_%": [-1.5, 0.0, 1.5], "pressure_GPa": [1.13, 0.0, -1.05], "lowest_form": {"mean_distance_from_P_to_its_1_nearest_As_Å": [2.245, 2.247, 2.248]}, "saddle": {"mean_distance_from_P_to_its_1_nearest_Ga_Å": [2.152, 2.157, 2.163]}, "barrier_eV": [0.875, 0.867, 0.859]}, "biaxial_strain_on_(0 0 1)_unless_another_is_named": {"strain_%": [-2.0, -1.0, 0.0, 1.0, 2.0], "stress_GPa": [-2.68, -1.29, 0.0, 1.2, 2.31], "volume_change_per_unit_strain": 1.15, "lowest_form": {"plane": ["(1 0 0)", "(1 0 0)", null, "(0 1 0)", "(0 1 0)"], "mean_distance_from_P_to_its_1_nearest_As_Å": [2.225, 2.235, 2.247, 2.248, 2.249]}, "saddle": {"plane": ["(0 0 1)", "(0 0 1)", null, "(0 1 0)", "(0 1 0)"], "mean_distance_from_P_to_its_1_nearest_Ga_Å": [2.155, 2.154, 2.157, 2.164, 2.178]}, "barrier_eV": [0.977, 0.92, 0.867, 0.897, 0.9]}, "uniaxial_stress_along_[1 1 0]_unless_another_is_named": {"strain_%": [-1.0, 0.0, 1.0], "stress_GPa": [-1.26, 0.0, 1.19], "volume_change_per_unit_strain": 0.56, "lowest_form": {"direction": ["[0 1 -1]", null, "[1 0 -1]"], "mean_distance_from_P_to_its_1_nearest_As_Å": [2.241, 2.247, 2.247]}, "saddle": {"direction": ["[1 1 0]", null, "[1 -1 0]"], "mean_distance_from_P_to_its_1_nearest_Ga_Å": [2.153, 2.157, 2.157]}, "barrier_eV": [0.833, 0.867, 0.869]}}, "run_times": ["r²SCAN relaxation and search for lower states of the perfect supercell, in the DFT code (256 atoms): 281 s on 32 vCPUs (AMD EPYC).", "r²SCAN relaxation and search for lower states, in the DFT code (257 atoms): 407 s on 32 vCPUs (AMD EPYC).", "r²SCAN relaxations and searches for lower states under strain of the perfect supercell, in the DFT code, 8 runs (256 atoms): 473 to 864 s each on 32 vCPUs (AMD EPYC).", "r²SCAN relaxations and searches for lower states under strain, in the DFT code (257 atoms): 9,434 s on 32 vCPUs (Intel Xeon).", "r²SCAN saddle search and search for lower states, in the DFT code (257 atoms): 5,427 s on 32 vCPUs (Intel Xeon).", "r²SCAN saddle searches and searches for lower states under strain, in the DFT code (257 atoms): 4,247 s on 32 vCPUs (AMD EPYC).", "HSE06 relaxation and search for lower states of the perfect supercell, in the DFT code (256 atoms): 90 s on one H200.", "HSE06 relaxation and search for lower states, in the DFT code (257 atoms): 110 s on one H100.", "HSE06 saddle search and search for lower states, in the DFT code (257 atoms): 108 s on one H100.", "PBEsol relaxation and search for lower states of the perfect supercell, in the DFT code (256 atoms): 171 s on 32 vCPUs (AMD EPYC).", "PBEsol relaxation and search for lower states, in the DFT code (257 atoms): 647 s on 32 vCPUs (Intel Xeon).", "PBEsol saddle search and search for lower states, in the DFT code (257 atoms): 350 s on 32 vCPUs (Intel Xeon)."]}